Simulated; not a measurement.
{"material": "amorphous SiO₂/largely crystalline HfO₂ with an oxide layer of 50% Sn and 50% W, at 10.9×10¹⁴ cations/cm²", "family": "thinner and thicker dipole layers between amorphous silica and largely crystalline hafnia", "design": {"dopant": "W", "codopant": "Sn", "share": 50, "cations": 12}, "added_cations_1e14_per_cm2": {"Sn": 5.44, "W": 5.44}, "method": "Learned potentials made this structure. NEP89 quenched the two films, and PET-MAD relaxed them, and then, with every mass set to 25 u, melted the middle of the stack at 5000 K, held it at 3200 K for 4.5 ps, cooled it to 1400 K in 9 ps and then to 100 K, and relaxed it. r²SCAN at 500 eV (PAW, Γ point, dipole correction) then relaxed it for up to 12 steps, towards 0.12 eV/Å. Atoms tagged 0 stayed where the potentials put them, and those tagged 2 moved as one body. The undoped stacks' and crystalline oxides' values were calculated beforehand in the DFT code, with the same PAW files. A threshold shift is the vacuum step of a blank, which is the same stack with a layer of HfO₂, less this stack's. The blank's layer has as many cations as this one. What HSE06 adds to the blank is taken from a blank with eight. No cell was tested for whether bonds still join the silica to the hafnia.", "check_against_measurements": "At this dose the method failed its check. With La, Al and Y, mean shifts from the blank were 0.37 V off, where predicting no shift gives 0.29, though the three came out in the measured order. From the stack with no layer, which wasn't the check's zero, they were 0.20 V off. The measured values were interpolated or scaled from other doses, and the other elements and quantities are unchecked at this one. No measured shift was compared for Sn. No measured shift was compared for W.", "limits": "There is no silicon channel, gate metal or fixed charge, and the layer was put at the interface by hand. The potentials have no explicit long-range electrostatics. PET-MAD's energies favour large dipoles more than r²SCAN's do, so it probably exaggerates differences between layers. The slab's free faces can set its gap. The melt's height is fixed by an assumed volume for each oxide, which the added thickness mostly repeats.", "note": "This is one small glass. Its step scatters from glass to glass by 0.6 to 1.2 V, depending on the layer, so only the mean of many is a prediction. A state's shares are as the DFT code divides it among the atoms, and another division would give other shares.", "zero_of_the_shifts": "The blank only adds HfO₂ to HfO₂, which should shift nothing, yet its vacuum step lies 0.41 ± 0.05 V from that of the stack with no layer, for an unknown cause. So the zero of these shifts is unsure by about that much, and those from the blank were mostly more negative than the measured ones.", "threshold_shift_of_all_cells_V": {"mean": -0.424, "standard_error": 0.084, "cells": 115, "mean_from_the_stack_with_no_layer": -0.031}, "r2SCAN": {"vacuum_step_hafnia_less_silica_eV": -2.261, "slab_gap_eV": 3.285, "highest_filled_state_shares": {"O": 0.94, "Si": 0.0, "Hf": 0.05, "Sn": 0.0, "W": 0.0}, "lowest_empty_state_shares": {"O": 0.5, "Si": 0.0, "Hf": 0.11, "Sn": 0.26, "W": 0.13}, "threshold_shift_V": 1.164, "largest_force_left_eV_per_angstrom": 0.284, "dopants": {"Sn": {"effective_coordination_number": 4.94, "oxygen_bond_angstrom": 2.02, "share_of_its_oxygens_on_Si": 0.24, "share_of_its_oxygens_on_Hf": 0.32}, "W": {"effective_coordination_number": 4.11, "oxygen_bond_angstrom": 1.803, "share_of_its_oxygens_on_Si": 0.08, "share_of_its_oxygens_on_Hf": 0.48}}, "Si_O_Si_bridges": 43, "oxygens_on_one_Si": 10, "O_O_bonds": 0}, "structure_from_the_learned_potentials": {"cell_angstrom": [10.5, 10.5, 33.0], "elements": "O O Si O Si Si Si O O O O Si O O O O O O O Si O Si O Si O Si Si O O Si O Si O O O O O Si O O Si O Si Si O O Si O O O O Si Si O O O Si O Si O O O O O O O O Si O Si Si O O O O O Hf O O Hf Hf Hf O O Hf O O O O O Hf O O Hf Hf Hf Hf O O O O O Hf O Hf O O O Hf O O O O O O O Hf Hf Hf Hf Hf O Hf Hf O O O O O O Hf O O Hf O O O Hf O O Hf O O O O Sn O O O Sn O O W O O W O O O Sn O O O W O O O O O O O O O O O O Sn O O W Sn O O Sn W W", "tags": "101011100100100101101010100100100100001110111010000001001110011101100010112121111111211222211212121111211221211222221111112121111111211112211111111111111111111111111111111111111111111111", "positions_angstrom": [[3.598, 1.302, 10.313], [4.858, 1.587, 7.966], [5.135, 7.082, 9.741], [4.294, 5.002, 7.044], [10.402, 2.358, 11.944], [2.687, 1.005, 11.617], [2.047, 9.679, 15.865], [9.667, 4.363, 6.448], [8.791, 8.791, 8.592], [1.269, 1.739, 11.378], [9.619, 6.216, 8.112], [8.195, 3.984, 7.069], [4.482, 6.422, 11.045], [8.882, 0.385, 5.497], [7.023, 5.058, 6.713], [9.706, 3.286, 10.81], [2.601, 3.229, 6.232], [2.473, 9.901, 11.708], [9.329, 1.236, 12.419], [2.325, 1.642, 6.333], [0.911, 8.113, 12.669], [7.65, 1.052, 6.343], [3.483, 7.735, 13.103], [9.894, 7.629, 8.848], [6.119, 7.757, 12.611], [5.708, 5.776, 7.301], [1.197, 8.036, 6.572], [0.37, 5.638, 12.309], [0.794, 8.129, 8.17], [0.125, 5.529, 7.018], [5.968, 8.424, 10.153], [8.999, 10.402, 8.598], [2.305, 1.253, 7.936], [0.194, 3.212, 13.277], [0.942, 1.291, 5.591], [7.701, 0.554, 7.895], [5.988, 5.991, 8.888], [3.509, 1.893, 8.843], [5.119, 10.155, 12.097], [8.905, 7.393, 12.767], [4.734, 6.854, 12.576], [0.524, 9.231, 5.72], [6.206, 9.091, 11.623], [2.294, 8.862, 12.923], [0.819, 5.11, 14.969], [8.339, 3.732, 8.666], [0.886, 4.644, 13.452], [3.242, 3.494, 8.853], [4.696, 9.592, 7.409], [5.389, 7.23, 6.639], [7.774, 2.646, 6.29], [4.857, 0.524, 6.708], [4.173, 8.086, 7.317], [7.288, 4.414, 11.141], [3.883, 7.493, 8.81], [3.593, 0.827, 5.724], [8.169, 3.378, 10.248], [4.996, 5.415, 13.29], [10.295, 7.142, 12.024], [1.544, 5.079, 7.678], [6.196, 0.616, 5.81], [7.526, 1.88, 10.466], [6.665, 2.171, 12.902], [10.106, 7.373, 10.434], [0.556, 6.672, 5.952], [9.409, 0.278, 10.085], [7.75, 5.106, 14.191], [10.387, 0.167, 6.077], [2.803, 8.039, 6.456], [2.924, 4.26, 7.448], [8.358, 0.707, 11.241], [10.269, 0.291, 7.688], [5.023, 2.72, 24.212], [8.503, 0.975, 24.72], [6.082, 4.481, 25.679], [7.501, 1.009, 20.889], [1.808, 6.227, 26.656], [5.031, 6.193, 24.286], [0.156, 8.19, 18.792], [2.021, 6.236, 22.66], [3.742, 3.998, 20.941], [2.617, 0.968, 20.694], [5.221, 8.302, 20.136], [8.444, 8.085, 24.687], [9.493, 0.978, 26.434], [7.736, 2.745, 23.086], [2.916, 7.652, 19.12], [6.081, 0.98, 25.686], [8.279, 2.728, 26.78], [3.137, 7.979, 26.617], [6.97, 6.233, 25.061], [3.896, 5.978, 21.399], [8.002, 7.367, 18.236], [1.808, 9.724, 26.66], [4.085, 7.929, 24.842], [6.971, 2.729, 25.061], [1.391, 2.754, 23.042], [8.277, 6.223, 26.776], [5.588, 3.08, 20.833], [3.73, 5.952, 15.494], [9.776, 5.535, 18.59], [1.24, 6.064, 20.673], [9.494, 4.479, 26.421], [7.419, 9.998, 23.084], [2.332, 2.182, 17.758], [3.133, 0.976, 26.607], [0.056, 2.72, 25.718], [8.994, 4.609, 20.649], [6.971, 9.73, 25.064], [8.466, 4.398, 24.764], [2.583, 6.242, 24.757], [8.276, 9.724, 26.787], [0.055, 6.226, 25.72], [0.055, 9.724, 25.729], [6.08, 7.98, 25.688], [0.768, 4.474, 27.494], [4.088, 4.46, 24.804], [4.001, 1.013, 24.707], [8.893, 0.946, 22.692], [8.945, 4.364, 22.692], [4.696, 6.502, 19.585], [2.028, 9.684, 21.221], [9.493, 7.979, 26.43], [8.339, 8.129, 22.629], [3.135, 4.48, 26.606], [6.275, 1.384, 18.396], [0.62, 7.6, 23.086], [3.275, 8.006, 22.884], [5.966, 7.309, 15.085], [9.987, 2.489, 21.67], [4.869, 8.893, 21.917], [4.946, 9.742, 24.097], [0.767, 0.979, 27.503], [9.408, 8.577, 17.057], [2.476, 9.741, 24.743], [3.706, 1.881, 19.215], [0.436, 4.597, 23.103], [1.806, 2.726, 26.654], [0.766, 7.973, 27.501], [7.996, 6.093, 23.119], [1.18, 9.512, 22.992], [3.028, 4.314, 22.964], [0.429, 0.977, 23.418], [2.523, 2.691, 24.814], [1.107, 1.395, 19.299], [10.281, 3.046, 19.723], [8.93, 3.746, 16.365], [1.509, 6.074, 17.454], [2.245, 9.773, 14.263], [5.164, 1.087, 13.491], [3.577, 4.757, 19.201], [7.209, 1.702, 15.893], [3.619, 4.346, 14.793], [8.581, 2.545, 18.808], [2.53, 4.4, 13.307], [5.983, 1.463, 20.141], [8.125, 8.859, 15.315], [7.614, 9.863, 11.709], [2.878, 3.379, 16.112], [6.592, 4.125, 12.999], [8.386, 10.178, 17.504], [0.733, 3.503, 17.935], [5.077, 3.317, 14.562], [7.655, 2.842, 17.244], [2.363, 0.574, 16.64], [5.642, 8.977, 17.204], [8.809, 7.363, 20.795], [9.334, 6.723, 16.006], [6.589, 5.682, 19.869], [1.951, 2.986, 21.053], [6.343, 7.872, 22.551], [3.131, 8.49, 16.273], [4.781, 0.303, 20.953], [5.331, 10.402, 15.016], [9.742, 9.629, 22.206], [0.575, 9.196, 16.23], [7.999, 7.033, 14.46], [5.042, 6.44, 17.59], [3.375, 1.657, 12.939], [1.337, 6.889, 19.04], [10.383, 5.08, 16.676], [3.008, 1.296, 22.719], [6.428, 4.008, 17.492], [6.907, 10.24, 16.196], [8.284, 6.211, 19.563], [4.782, 7.657, 16.356]]}, "structure_after_r2SCAN": {"cell_angstrom": [10.5, 10.5, 33.0], "elements": "O O Si O Si Si Si O O O O Si O O O O O O O Si O Si O Si O Si Si O O Si O Si O O O O O Si O O Si O Si Si O O Si O O O O Si Si O O O Si O Si O O O O O O O O Si O Si Si O O O O O Hf O O Hf Hf Hf O O Hf O O O O O Hf O O Hf Hf Hf Hf O O O O O Hf O Hf O O O Hf O O O O O O O Hf Hf Hf Hf Hf O Hf Hf O O O O O O Hf O O Hf O O O Hf O O Hf O O O O Sn O O O Sn O O W O O W O O O Sn O O O W O O O O O O O O O O O O Sn O O W Sn O O Sn W W", "tags": "101011100100100101101010100100100100001110111010000001001110011101100010112121111111211222211212121111211221211222221111112121111111211112211111111111111111111111111111111111111111111111", "positions_angstrom": [[3.534, 1.345, 10.33], [4.858, 1.587, 7.966], [5.146, 7.089, 9.738], [4.294, 5.002, 7.044], [10.358, 2.497, 12.022], [2.634, 1.13, 11.653], [2.012, 9.734, 16.001], [9.667, 4.363, 6.448], [8.791, 8.791, 8.592], [1.251, 1.931, 11.458], [9.619, 6.216, 8.112], [8.195, 3.984, 7.069], [4.46, 6.518, 11.069], [8.882, 0.385, 5.497], [7.023, 5.058, 6.713], [9.638, 3.409, 10.892], [2.601, 3.229, 6.232], [2.38, 10.044, 11.823], [9.333, 1.304, 12.437], [2.325, 1.642, 6.333], [0.782, 8.265, 12.704], [7.65, 1.052, 6.343], [3.376, 7.844, 13.124], [9.894, 7.629, 8.848], [6.015, 7.917, 12.669], [5.708, 5.776, 7.301], [1.197, 8.036, 6.572], [0.408, 5.757, 12.465], [0.794, 8.129, 8.17], [0.125, 5.529, 7.018], [6.054, 8.388, 10.138], [8.999, 10.402, 8.598], [2.305, 1.253, 7.936], [0.128, 3.329, 13.376], [0.942, 1.291, 5.591], [7.701, 0.554, 7.895], [5.988, 5.991, 8.888], [3.509, 1.893, 8.843], [5.109, 10.255, 11.859], [8.832, 7.393, 12.79], [4.651, 6.99, 12.596], [0.524, 9.231, 5.72], [6.218, 9.139, 11.572], [2.179, 8.973, 13.003], [0.837, 5.169, 15.135], [8.339, 3.732, 8.666], [0.884, 4.727, 13.596], [3.242, 3.494, 8.853], [4.696, 9.592, 7.409], [5.389, 7.23, 6.639], [7.774, 2.646, 6.29], [4.857, 0.524, 6.708], [4.173, 8.086, 7.317], [7.204, 4.479, 11.147], [3.883, 7.493, 8.81], [3.593, 0.827, 5.724], [8.119, 3.446, 10.269], [4.939, 5.581, 13.346], [10.25, 7.201, 12.061], [1.544, 5.079, 7.678], [6.196, 0.616, 5.81], [7.514, 1.932, 10.529], [6.632, 2.35, 13.033], [10.093, 7.371, 10.454], [0.556, 6.672, 5.952], [9.403, 0.31, 10.082], [7.754, 5.154, 14.233], [10.387, 0.167, 6.077], [2.803, 8.039, 6.456], [2.924, 4.26, 7.448], [8.384, 0.754, 11.248], [10.269, 0.291, 7.688], [4.602, 2.787, 24.38], [8.044, 0.929, 24.856], [5.648, 4.55, 25.841], [7.122, 1.205, 21.051], [1.373, 6.296, 26.818], [4.568, 6.228, 24.531], [0.026, 8.258, 19.017], [1.835, 6.424, 22.813], [3.37, 4.142, 21.07], [2.356, 0.987, 20.876], [5.294, 8.358, 20.578], [8.064, 8.184, 24.832], [9.058, 1.048, 26.595], [7.36, 2.781, 23.278], [2.778, 7.814, 19.446], [5.646, 1.05, 25.848], [7.844, 2.797, 26.942], [2.703, 8.048, 26.779], [6.536, 6.302, 25.222], [3.727, 6.044, 21.631], [7.899, 7.455, 18.372], [1.373, 9.794, 26.821], [3.692, 8.0, 25.028], [6.537, 2.799, 25.223], [0.972, 2.818, 23.203], [7.842, 6.292, 26.938], [5.221, 3.254, 21.175], [3.764, 6.088, 15.69], [9.684, 5.615, 18.722], [1.088, 6.081, 20.849], [9.06, 4.548, 26.583], [6.823, 10.05, 23.064], [2.227, 2.242, 17.902], [2.699, 1.046, 26.769], [-0.378, 2.79, 25.879], [8.804, 4.626, 20.749], [6.536, 9.8, 25.226], [8.017, 4.473, 24.927], [2.159, 6.333, 24.917], [7.842, 9.794, 26.948], [-0.379, 6.295, 25.882], [-0.38, 9.794, 25.891], [5.646, 8.05, 25.85], [0.333, 4.543, 27.655], [3.646, 4.511, 24.975], [3.571, 1.1, 24.903], [8.453, 1.006, 22.813], [8.571, 4.385, 22.818], [4.556, 6.672, 19.879], [1.522, 9.828, 21.407], [9.058, 8.048, 26.591], [7.941, 8.106, 22.782], [2.701, 4.55, 26.767], [6.084, 1.906, 18.641], [0.355, 7.682, 23.227], [3.076, 8.145, 23.012], [6.05, 7.332, 15.279], [9.631, 2.476, 21.814], [4.848, 9.108, 22.286], [4.535, 9.853, 24.359], [0.333, 1.048, 27.664], [9.359, 8.614, 17.197], [2.06, 9.816, 24.909], [3.529, 2.097, 19.46], [-0.015, 4.572, 23.332], [1.372, 2.795, 26.816], [0.332, 8.042, 27.663], [7.708, 6.119, 23.233], [0.751, 9.632, 23.19], [2.608, 4.409, 23.1], [-0.002, 1.062, 23.639], [2.1, 2.767, 24.98], [0.991, 1.42, 19.384], [10.219, 3.133, 19.93], [9.134, 3.562, 16.453], [1.42, 6.254, 17.614], [2.123, 9.824, 14.386], [5.202, 1.085, 13.309], [3.393, 4.981, 19.363], [6.98, 1.876, 16.168], [3.565, 4.475, 15.005], [8.685, 2.389, 18.904], [2.52, 4.45, 13.471], [5.604, 1.708, 20.318], [8.205, 8.917, 15.361], [7.617, 9.928, 11.748], [2.845, 3.481, 16.328], [6.501, 4.299, 13.032], [8.379, 10.28, 17.496], [0.737, 3.635, 18.167], [5.064, 3.582, 14.774], [7.755, 2.944, 17.438], [2.326, 0.642, 16.758], [5.653, 9.225, 17.173], [8.53, 7.354, 20.953], [9.278, 6.747, 16.143], [6.401, 5.763, 20.069], [1.551, 3.069, 21.177], [5.963, 7.799, 23.204], [3.171, 8.617, 16.386], [4.448, 0.378, 21.046], [5.531, 10.382, 14.781], [9.284, 9.66, 22.502], [0.585, 9.186, 16.455], [8.014, 7.075, 14.546], [5.0, 6.743, 17.881], [3.407, 1.748, 12.952], [1.228, 6.979, 19.236], [10.362, 5.129, 16.84], [2.626, 1.383, 22.88], [6.982, 4.44, 17.806], [6.974, 10.363, 16.11], [8.096, 6.222, 19.648], [4.821, 7.781, 16.485]]}, "run_times": ["melt and quench of 2 cells with the learned potential PET-MAD, 64 runs (186 atoms): 2,515 to 9,291 s each on 4 vCPUs (AMD EPYC, Intel Xeon).", "r²SCAN relaxation, 127 runs (186 atoms): 167 to 864 s each on 16 vCPUs (AMD EPYC, Intel Xeon).", "HSE06 single point, 4 runs (186 atoms): 613 to 890 s each on 16 vCPUs (AMD EPYC)."]}